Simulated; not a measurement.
{"subject": "HfS₂ with Re on 2.08% of the Hf sites (3.1×10²⁰ cm⁻³)", "series": ["Dopants on 2.08% of the Hf sites of HfS₂ (3.1×10²⁰ cm⁻³)", "Re on Hf in HfS₂"], "host": {"name": "HfS₂", "space_group": "P-3m1", "conventional_vectors_ang": {"a": [1.815, -3.144, 0.0], "b": [1.815, 3.144, 0.0], "c": [0.0, 0.0, 5.88]}, "about": "Its lattice was relaxed beforehand in our DFT code, with r²SCAN+rVV10. It's the bulk layered crystal, and not a monolayer. Where the cell has several layers, only one holds a dopant.", "conduction_edge_at": "L", "valence_edge_at": "a point 0.17 Å⁻¹ from Γ"}, "cell": {"about": "One neutral dopant in a periodic cell with the undoped lattice, so the dopants form an ordered array, all of them substitutional, with no pairs, clusters or compensating defects. It doesn't show whether so much can be dissolved, or how much of it would be active in a real sample. In particular, one neutral dopant can't form a negative DX centre by taking another's electron.", "formula": "Hf47S96Re", "nearest_dopants_apart_ang": 14.5, "vectors_ang": [[7.261, 12.576, 0.0], [-7.261, 12.576, 0.0], [0.0, 0.0, 17.64]]}, "structure": {"method": "r²SCAN+rVV10 in VASP 6.6.1 (our patched build), on a k-mesh of 3×3×3, through Γ, with our own optimiser. PBEsol first relaxed 7 starts with no symmetry in a cell of 72 atoms: the dopant on its site, with its neighbours moved out or in, with a bond broken in either of two ways, and shaken. r²SCAN+rVV10 then relaxed the lowest few there, each with the symmetry that it nearly had, and the best once more with no symmetry and a bond stretched. The lowest, and up to three others that might be lower at this concentration, were then relaxed in this cell. A form with less symmetry is taken only if it's lower by about 0.03 eV. In r²SCAN+rVV10, a dopant whose valence differs from the replaced atom's began with a moment, and unless one is given lost it, or was lower without it. A hybrid's own relaxation, which wasn't run, might trap a carrier that this leaves free.", "known_error": "The search can miss a lower form for a dopant with two or more spare electrons. ", "site": "Hf site, beside 6 S", "point_group": "-3m", "keeps_the_site's_symmetry": true, "dopant's_move_ang": 0.0, "bonds_ang": ["S 2.462", "S 2.462", "S 2.462", "S 2.462", "S 2.462", "S 2.462"], "moment_bohr_magnetons": 3.0, "the_replaced_atom's_bonds_ang": ["S 2.539", "S 2.539", "S 2.539", "S 2.539", "S 2.539", "S 2.539"], "atoms_near_the_dopant_ang": ["Re 0.000 0.000 0.000", "S 0.000 2.011 1.420", "S 1.741 -1.005 1.420", "S 1.741 1.005 -1.420", "S -1.741 -1.005 1.420", "S -1.741 1.005 -1.420", "S 0.000 -2.011 -1.420", "Hf -1.798 3.114 0.000", "Hf 1.798 -3.114 0.000", "Hf 1.798 3.114 0.000", "Hf 3.596 0.000 0.000", "Hf -1.798 -3.114 0.000", "Hf -3.596 0.000 0.000"]}, "lattice_strain": {"method": "r²SCAN+rVV10 in VASP 6.6.1 (our patched build): the doped cell's stress, less the undoped cell's and corrected for the plane waves' cutoff and the forces left on its atoms, over the host's stiffness. This is the strain that would free the cell, to first order, averaged over the dopant's orientations. It includes the free carriers' own effect. The bands below are at the undoped lattice, and the gap's further change is the undoped host's under this strain, in r²SCAN+rVV10.", "known_error": "Against measured lattices, for 17 dopants in Si, Ge, diamond, GaAs, GaSb and two oxides, the median error in the strain over the dopants' density was 0.25 Å³, or 9%, with every sign right, which passed our check. In those oxides, Nb's in SrTiO₃ was 1% too large, and Sn's in In₂O₃ 37% too small. It has no layered host.", "mean_linear_strain_percent": -0.099, "by_axis_percent": {"across c": -0.143, "along c": -0.013}, "linear_strain_over_the_dopants'_density_ang3": -3.2, "gap's_further_change_eV": -0.01}, "bands": {"method": "Each method is a self-consistent run in VASP 6.6.1 (our patched build) on the structure above, with a Gaussian smearing of 0.08 eV and no spin–orbit coupling. Our own script unfolds its orbitals by projecting them on the host's Bloch states. A doped cell's band edge is where most of the weight of the host's edge state has gone, so the dopant's own states may lie in the gap beyond it. Where the dopant splits degenerate states, an edge or valley is the mean of those that fold onto one k-point of the cell. Changes are from the same cell with no dopant, and an edge's own shift is against the mean potential at the cores of the host's atoms beyond the dopant's neighbours. A share on an atom is that of the weight within all the atoms' spheres. Carriers count as free where over half of their orbital (or 35%, if that gives a whole number of them) lies on the host's few states nearest the edge, or nearly all on its nearest dozen, and the edge itself holds some. Two filled orbitals that share one such state evenly count as one. The plane waves reach 330 eV, with the PAW files Hf_pv, Re_pv and S_GW. Levels are from the doped cell's valence edge, and their ranges are over the k-points that were run. The dopant's own are the states with over a quarter of their weight on it, within the energies that were looked at. For these levels, an edge that isn't well defined is taken as the undoped cell's, aligned by the potential at the cores, or, in a cell with no free carriers or partly filled band, as its lowest empty level, if that is higher.", "known_error": "Which of a dopant's carriers are bound, and its own levels, weren't checked against measurements, and one dopant in a cell can't be a mixture of charge states. Mo on 6.25% of In₂O₃'s In sites has no free electrons here in HSE06, though measured Mo-doped films have 2 to 5×10²⁰ cm⁻³. In our tests on F in ZnO and Al in Si, a cutoff of 620 eV with finer grids moved the meta-GGAs' change of gap, Fermi level and mass by at most 1%. For Al in 54 atoms of Si, a finer k-mesh moved HSE06's by 3%, 1% and under 1%. The array's shape matters. For 147 dopants in two shapes of cell, scaled to one concentration, r²SCAN's change of gap differed by a median of 0.012 eV (28% of it), and for one in ten by over 0.04 eV, or more than its own size. ", "r²SCAN, a meta-GGA": {"k_mesh": "3×3×3, through Γ", "spin": "It was started with a moment, and the array's moments are all parallel. An edge's level is the two spins' mean.", "outcome": "It gives no free carriers.", "moment_bohr_magnetons": {"cell": 3.0, "in_the_dopant's_sphere": 2.12, "in_its_neighbours'": 0.24}, "undoped_gap_eV": 1.388, "conduction_edge": {"note": "It isn't well defined, since the dopant spreads its weight over levels that lie well apart.", "split_in_the_minority_spin_between": [{"shift_eV": -0.139, "weight_percent": 45}, {"shift_eV": 0.051, "weight_percent": 49}]}, "valence_edge": {"shift_eV": 0.0, "weight_kept_percent": 99, "on_the_dopant_percent": 0.2, "minority_spin_over_majority_eV": 0.006}, "gap_between_the_cell's_filled_and_empty_bands_at_the_k_points_run_eV": 1.226, "impurity_bands_in_the_gap": [{"spin": "minority", "mean_eV": 1.3, "range_eV": [1.23, 1.44], "filled_percent": 0, "on_the_dopant_percent": 43, "on_its_neighbours_percent": 11, "can_hold_electrons": 1}], "dopant's_own_levels": [{"shell": "d", "lies": "in the valence band", "spin": "majority", "mean_eV": -0.12, "range_eV": [-0.24, -0.02], "filled_percent": 100, "on_the_dopant_percent": 41}, {"shell": "d", "lies": "in the conduction band", "spin": "minority", "mean_eV": 1.39, "range_eV": [1.23, 1.47], "filled_percent": 0, "on_the_dopant_percent": 47}], "energies_looked_at_eV": [-1.2, 2.5]}, "TASK, a meta-GGA made for band gaps": {"k_mesh": "3×3×3, through Γ", "spin": "It was started with a moment, and the array's moments are all parallel. An edge's level is the two spins' mean.", "outcome": "It gives no free carriers.", "moment_bohr_magnetons": {"cell": 3.0, "in_the_dopant's_sphere": 2.41, "in_its_neighbours'": 0.1}, "undoped_gap_eV": 1.941, "gap_change_eV": -0.045, "conduction_edge": {"shift_eV": -0.044, "weight_kept_percent": 52, "on_the_dopant_percent": 16.0, "split_in_the_minority_spin_between": [{"shift_eV": -0.113, "weight_percent": 52}, {"shift_eV": 0.056, "weight_percent": 42}], "minority_spin_over_majority_eV": -0.138}, "valence_edge": {"shift_eV": 0.001, "weight_kept_percent": 99, "on_the_dopant_percent": 0.3, "minority_spin_over_majority_eV": 0.003}, "gap_between_the_cell's_filled_and_empty_bands_at_the_k_points_run_eV": 1.802, "dopant's_own_levels": [{"shell": "d", "lies": "in the valence band", "spin": "majority", "mean_eV": -0.11, "range_eV": [-0.22, -0.02], "filled_percent": 100, "on_the_dopant_percent": 39}, {"shell": "d", "lies": "in the conduction band", "spin": "minority", "mean_eV": 1.98, "range_eV": [1.81, 2.05], "filled_percent": 0, "on_the_dopant_percent": 45}], "energies_looked_at_eV": [-1.1, 3.0], "notes": ["The cell's own gap is narrower than that between these edges, since other states lie between them."]}, "LAK, a meta-GGA made for gaps and bonding": {"k_mesh": "3×3×3, through Γ", "spin": "It was started with a moment, and the array's moments are all parallel. An edge's level is the two spins' mean.", "outcome": "It gives no free carriers.", "moment_bohr_magnetons": {"cell": 3.0, "in_the_dopant's_sphere": 2.32, "in_its_neighbours'": 0.17}, "undoped_gap_eV": 1.62, "gap_change_eV": -0.017, "conduction_edge": {"shift_eV": -0.017, "weight_kept_percent": 72, "on_the_dopant_percent": 10.0, "split_in_the_minority_spin_between": [{"shift_eV": -0.058, "weight_percent": 72}, {"shift_eV": 0.064, "weight_percent": 24}], "minority_spin_over_majority_eV": -0.081}, "valence_edge": {"shift_eV": 0.0, "weight_kept_percent": 100, "on_the_dopant_percent": 0.1, "minority_spin_over_majority_eV": 0.005}, "gap_between_the_cell's_filled_and_empty_bands_at_the_k_points_run_eV": 1.54, "conduction_band_at_the_level_that_one_electron_for_each_dopant_would_reach": {"slope_over_the_undoped_band's": 0.95, "at_each_pair_of_k_points": [0.95, 0.95, 0.95], "with_only_the_seven_nearest_put_down_to_the_array": 0.94, "with_the_array's_own_slowing": 0.92, "weight_kept_percent": 73, "on_the_dopant_percent": 13.0, "mostly_in_its_shell": "d", "on_the_replaced_atom_when_undoped_percent": 1.7}, "dopant's_own_levels": [{"shell": "d", "lies": "in the valence band", "spin": "majority", "mean_eV": -0.21, "range_eV": [-0.33, -0.11], "filled_percent": 100, "on_the_dopant_percent": 38}, {"shell": "d", "lies": "in the conduction band", "spin": "minority", "mean_eV": 1.76, "range_eV": [1.59, 1.83], "filled_percent": 0, "on_the_dopant_percent": 34}], "energies_looked_at_eV": [-1.2, 2.7], "notes": ["The cell's own gap is narrower than that between these edges, since other states lie between them."]}, "no_result": {"HSE06": "It wasn't run in this cell."}, "agreement": "The methods agree on the number of free carriers. At the undoped lattice the gap narrows in TASK and LAK."}, "run_times": ["PBEsol relaxation of a doped cell in VASP, 7 runs (72 atoms): 909 to 2,208 s each on 16 vCPUs (AMD EPYC, Intel Xeon).", "r²SCAN+rVV10 relaxation of a doped cell in VASP, 4 runs (72 to 144 atoms): 1,878 to 10,088 s each on 32 vCPUs (AMD EPYC, Intel Xeon).", "r²SCAN bands of the doped cell in VASP (144 atoms): 8,921 s on 32 vCPUs (AMD EPYC).", "r²SCAN bands of the undoped cell in VASP (144 atoms): 2,884 s on 32 vCPUs (Intel Xeon).", "TASK bands of the doped cell in VASP (144 atoms): 7,243 s on 32 vCPUs (Intel Xeon).", "TASK bands of the undoped cell in VASP (144 atoms): 3,398 s on 32 vCPUs (AMD EPYC).", "LAK bands of the doped cell in VASP (144 atoms): 9,956 s on 32 vCPUs (AMD EPYC).", "LAK bands of the undoped cell in VASP (144 atoms): 3,778 s on 32 vCPUs (AMD EPYC).", "r²SCAN+rVV10 stress of the doped cell in VASP (144 atoms): 18,776 s on 32 vCPUs (AMD EPYC).", "r²SCAN+rVV10 stress of the undoped cell in VASP (144 atoms): 5,462 s on 32 vCPUs (AMD EPYC)."]}